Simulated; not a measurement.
{"formula": "Cd(NH3)2Cl2", "space_group": "C2/m", "property": "band gap", "method": {"name": "HSE06, without phonons or spin–orbit coupling, but for the values that name the coupling", "program": "dft"}, "notes": ["Coordinates of k are in the reciprocal axes of the conventional cell."], "values": {"band_gap_eV": 5.08, "gap_type": "indirect, but nearly direct", "valence_top_at": "zone-boundary point k = (1, 0, −0.5)", "conduction_bottom_at": "Γ", "least_direct_gap_eV": 5.09, "least_direct_gap_at": "Γ", "band_gap_with_spin_orbit_eV": 5.07}, "structure": {"cell": {"a": 8.19, "b": 8.061, "c": 3.946, "beta": 90.28}, "sites": [["Cd", "2a", 0, 0, 0], ["N", "4i", 0.2751, 0, 0.0131], ["H", "4i", 0.3269, 0, 0.7796], ["H", "8j", 0.1801, 0.3987, 0.8623], ["Cl", "4h", 0, 0.2314, 0.5]], "relaxed_in": "r²SCAN+rVV10", "starting_structure": "a calculated one from the Alexandria database"}, "ground_state": {"method": "r²SCAN+rVV10", "program": "dft", "energy_above_hull_meV_per_atom": 0, "band_gap_eV": 4.14, "magnetic_order": "none"}, "notes_on_the_results": {"notes": ["The gap with spin–orbit coupling is HSE06's, less the 0.01 eV that the coupling takes from the gap in r²SCAN on this structure."], "on_the_method": {"known_error": "In our tests on ten ionic halides to which it gave 4 to 6 eV, HSE06 was 1.1 to 2.6 eV narrower than the measured band gap."}}, "run_times": {"this_property": ["HSE06 single point with band energies (11 atoms, 48 k-points, bands at 2 k-points): 11 s on 16 vCPUs (Intel Xeon).", "r²SCAN single point, 2 runs (11 atoms): 5 s (64 k-points) and 13 s (300 k-points) on 4 vCPUs (Intel Xeon).", "r²SCAN single point with band energies, 2 runs (11 atoms, 64 k-points): 8 s (bands at 10 k-points) and 9 s (bands at 114 k-points) on 4 vCPUs (Intel Xeon).", "r²SCAN+SOC single point with band energies (11 atoms, 64 k-points, with a search for the band edges over many further k-points): 10 s on 16 vCPUs (Intel Xeon).", "Together these used 7.9 vCPU-minutes.", "Of these, the runs added for a study of the band edges with spin–orbit coupling (methods run: r²SCAN, r²SCAN+SOC) used 5.0 vCPU-minutes.", "A calculation may also rest on runs that weren't added for it."]}}